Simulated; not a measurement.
{"formula": "YbCo2Si2", "space_group": "I4/mmm", "property": "Bader charges", "method": {"name": "r²SCAN, with Bader's analysis of the density", "program": "our DFT code", "known_error": "In our tests on over 100 crystals, our DFT code's and VASP's mean charges of an element differed by 0.01 e in the median, and by about 0.3 e at most, in perchlorates, where our DFT code's match a calculation with all the electrons."}, "notes": ["A Bader charge is not an oxidation state: in a salt it's usually smaller, and in an alloy it also counts how the atoms share the space.", "Our own script averages the atoms' charges, and gives any maximum of the density on a bond between two like atoms of a non-metal or metalloid to those atoms.", "Electrons between the atoms, as in an electride, count as an atom's unless the density has a maximum there.", "The values leave out spin–orbit coupling.", "The remaining notes are on the crystal's structure and ground state.", "r²SCAN binds trivalent Yb too weakly, by about 0.6 eV for each Yb atom beyond its usual error, and divalent YbCl₂ by 0.4, in our tests against measurement. It also puts Yb's filled 4f levels too high, which narrows the gap of a compound of divalent Yb or closes it."], "caution": "The crystal's structure or ground state is in some doubt; see the notes after the results.", "structure": {"cell": {"a": 3.832, "c": 9.708}, "sites": [["Yb", "2a", 0, 0, 0], ["Co", "4d", 0, 0.5, 0.25], ["Si", "4e", 0, 0, 0.3707]], "relaxed_in": "r²SCAN", "starting_structure": "a calculated one from the Materials Project"}, "values": {"mean_charges_e": {"Yb": 1.49, "Co": -0.63, "Si": -0.11}, "mean_basin_volumes_Å3": {"Yb": 14.2, "Co": 13.7, "Si": 14.8}}, "ground_state": {"method": "r²SCAN", "program": "our DFT code", "energy_above_hull_meV_per_atom": 0, "magnetic_order": "ferromagnetic", "kind_of_order_is_decided_in_this_method": false}, "notes_on_the_results": {"notes": ["The remaining notes are on the crystal's structure and ground state.", "The magnetic order is undecided, since the lowest states are too close to rank with confidence. DFT often gives a metal weak moments that the real one lacks, so this one's may not be real.", "Spin–orbit coupling takes the ground state's density of states at the Fermi level from 0.81 to 1.06 per eV per atom. So large a change may come from a sharp peak, and is then unreliable.", "Spin–orbit coupling takes the ground state's largest spin moment from 0.36 to 0.23 μB."]}, "run_times": {"this_property": ["Our DFT code, r²SCAN single point with Bader charges (5 atoms, 1,600 k-points, spin-polarised): 79 s on 4 vCPUs (AMD EPYC)."]}}